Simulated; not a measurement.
{"material": "amorphous SiO₂/largely crystalline HfO₂ with an oxide layer of 50% Mo and 50% Ti", "family": "dipole layers between amorphous silica and largely crystalline hafnia", "design": {"dopant": "Mo", "codopant": "Ti", "share": 50}, "added_cations_1e14_per_cm2": {"Mo": 3.63, "Ti": 3.63}, "method": "Learned potentials made this structure. NEP89 quenched the two films, and PET-MAD relaxed them, and then, with every mass set to 25 u, melted the middle of the stack at 5000 K, held it at 3200 K for 4.5 ps, cooled it to 1400 K in 9 ps and then to 100 K, and relaxed it. r²SCAN at 500 eV (PAW, Γ point, dipole correction) then relaxed it for up to 12 steps, towards 0.12 eV/Å. Atoms tagged 0 stayed where the potentials put them, and those tagged 2 moved as one body. The undoped stacks' and crystalline oxides' values were calculated beforehand in the DFT code, with the same PAW files. A threshold shift is the vacuum step of a blank, which is the same stack with a layer of HfO₂, less this stack's.", "check_against_measurements": "This method missed its check: for six elements, differences between mean shifts were 0.32 V off, where 0.25 was allowed and predicting no change gives 0.44. That supports a large change's direction, and not its size. The other quantities are unchecked. No measured shift was compared for Mo. Measured with Ti alone, in other stacks: about +0.25 V for 1 nm of its oxide (Maeng et al., Applied Physics Letters 96, 082905, 2010).", "limits": "There is no silicon channel, gate metal or fixed charge, and the layer was put at the interface by hand. The potentials have no explicit long-range electrostatics. PET-MAD's energies favour large dipoles more than r²SCAN's do, so it probably exaggerates differences between layers. The slab's free faces can set its gap. The melt's height is fixed by an assumed volume for each oxide, which the added thickness mostly repeats.", "note": "This is one small glass. Its step scatters from glass to glass by 0.6 to 1.2 V, depending on the layer, so only the mean of many is a prediction. A state's shares are as the DFT code divides it among the atoms, and another division would give other shares.", "zero_of_the_shifts": "The blank only adds HfO₂ to HfO₂, which should shift nothing, yet its vacuum step lies 0.26 ± 0.05 V from that of the stack with no layer, for an unknown cause. So the zero of these shifts is unsure by about that much, and those from the blank were mostly more negative than the measured ones.", "threshold_shift_of_all_cells_V": {"mean": -0.268, "standard_error": 0.067, "cells": 127, "mean_from_the_stack_with_no_layer": -0.002}, "r2SCAN": {"vacuum_step_hafnia_less_silica_eV": -1.042, "slab_gap_eV": 2.063, "highest_filled_state_shares": {"O": 0.95, "Si": 0.0, "Hf": 0.05, "Ti": 0.0, "Mo": 0.0}, "lowest_empty_state_shares": {"O": 0.32, "Si": 0.0, "Hf": 0.02, "Ti": 0.21, "Mo": 0.45}, "threshold_shift_V": -0.129, "largest_force_left_eV_per_angstrom": 0.109, "dopants": {"Mo": {"effective_coordination_number": 3.91, "oxygen_bond_angstrom": 1.782, "share_of_its_oxygens_on_Si": 0.18, "share_of_its_oxygens_on_Hf": 0.53}, "Ti": {"effective_coordination_number": 4.43, "oxygen_bond_angstrom": 1.883, "share_of_its_oxygens_on_Si": 0.28, "share_of_its_oxygens_on_Hf": 0.56}}, "Si_O_Si_bridges": 43, "oxygens_on_one_Si": 10, "O_O_bonds": 0}, "structure_from_the_learned_potentials": {"cell_angstrom": [10.5, 10.5, 30.0], "elements": "O O O O O Si Si O O O O O O O Si O O Si O O O Si Si Si Si O O Si O O O Si O Si O O O O O O O Si O O O Si O Si O O Si Si O O Si O Si O O Si Si O O O Si O Si O O Si O Si Hf Hf Hf Hf Hf O O O O Hf O O Hf O Hf Hf Hf O O O O Hf O Hf O O O O O O O O O O O O O O O Hf Hf O Hf O Hf O O O Hf O Hf O O O O Hf O Hf O Hf Hf Hf O O O O O O O O O Hf O O O Ti Ti O O Ti O O O Mo O O O Mo O Mo O O Mo O Ti O O O O O", "tags": "1110111100111110000111101000101100000110110110000100000100101100011000012121212121222121221112221112222122112112122122121111221111112122122122111111111111111111111111111111", "positions_angstrom": [[3.869, 6.251, 16.695], [2.234, 8.134, 10.925], [2.447, 4.652, 10.133], [6.349, 4.383, 5.944], [6.811, 8.985, 9.42], [1.942, 7.674, 12.476], [2.928, 3.283, 10.878], [5.308, 5.688, 11.657], [3.03, 7.819, 6.297], [0.044, 4.913, 8.675], [0.033, 0.408, 9.98], [2.735, 6.313, 12.849], [6.965, 10.115, 11.71], [7.746, 4.905, 11.336], [2.809, 10.31, 13.062], [4.617, 9.996, 6.465], [5.6, 1.878, 5.951], [1.66, 4.864, 8.731], [2.139, 3.711, 7.699], [0.39, 7.238, 12.82], [7.341, 7.517, 11.596], [7.93, 3.301, 11.122], [2.493, 9.062, 9.591], [7.954, 4.515, 6.209], [6.726, 6.116, 11.012], [3.749, 8.804, 8.646], [10.024, 2.492, 7.63], [2.183, 3.877, 6.078], [6.63, 2.721, 10.282], [4.959, 3.397, 8.024], [1.478, 0.226, 12.234], [8.567, 2.09, 14.141], [3.728, 3.622, 5.648], [8.817, 10.15, 6.345], [9.662, 0.844, 5.613], [1.021, 2.878, 5.483], [1.15, 9.013, 8.643], [5.604, 1.594, 13.102], [6.494, 6.379, 9.428], [2.187, 6.271, 8.136], [9.453, 7.381, 16.715], [5.745, 0.011, 12.735], [5.723, 0.973, 8.423], [9.206, 8.836, 10.268], [2.624, 0.119, 9.984], [6.803, 7.678, 8.496], [1.872, 5.429, 5.669], [10.202, 9.527, 9.127], [5.679, 7.827, 7.327], [4.254, 10.058, 12.275], [5.149, 3.364, 6.396], [10.038, 2.383, 6.002], [9.385, 9.998, 7.846], [8.171, 4.303, 7.824], [5.798, 0.552, 6.841], [4.094, 2.427, 10.166], [9.48, 3.697, 8.572], [8.848, 3.365, 5.462], [1.573, 2.411, 10.817], [4.233, 8.568, 7.132], [7.646, 8.918, 10.812], [9.146, 3.136, 10.052], [7.244, 10.468, 6.462], [8.555, 5.945, 5.692], [9.135, 7.288, 6.411], [3.465, 3.588, 12.396], [5.41, 2.377, 9.232], [8.223, 7.359, 7.77], [0.26, 7.228, 6.589], [1.817, 6.752, 6.625], [8.934, 8.699, 5.61], [1.373, 0.83, 10.742], [1.038, 1.417, 24.101], [6.213, 2.665, 16.899], [3.633, 3.167, 23.016], [2.507, 6.725, 18.258], [8.881, 6.667, 22.993], [3.773, 9.83, 20.952], [2.516, 4.916, 22.721], [9.083, 3.149, 20.81], [7.761, 4.918, 22.708], [4.813, 4.921, 20.399], [5.004, 3.171, 24.49], [7.446, 10.161, 24.526], [6.298, 1.415, 24.112], [8.317, 8.2, 14.501], [3.634, 6.669, 23.014], [2.759, 3.015, 18.765], [8.879, 10.167, 22.992], [2.19, 3.164, 24.538], [7.554, 9.801, 16.784], [3.15, 5.05, 19.13], [6.398, 6.162, 20.211], [6.298, 4.917, 24.11], [10.248, 3.166, 24.468], [1.042, 4.914, 24.103], [8.502, 0.428, 13.878], [4.762, 1.937, 15.856], [6.739, 1.51, 18.46], [5.043, 1.423, 22.531], [5.043, 8.417, 22.53], [7.447, 6.667, 24.524], [2.188, 6.667, 24.53], [9.332, 8.843, 18.579], [7.762, 8.416, 22.706], [10.29, 1.42, 22.512], [6.081, 9.761, 14.189], [1.284, 8.057, 19.263], [10.291, 8.421, 22.513], [10.012, 10.001, 15.9], [0.895, 5.631, 17.949], [6.3, 8.414, 24.108], [10.219, 8.546, 20.474], [7.446, 3.168, 24.526], [1.042, 8.418, 24.101], [3.843, 8.398, 18.796], [3.631, 10.17, 23.013], [5.002, 10.17, 24.485], [2.412, 8.809, 13.548], [2.187, 10.167, 24.534], [10.437, 1.846, 16.848], [1.169, 2.49, 19.927], [5.366, 1.815, 20.136], [1.591, 7.946, 16.58], [10.249, 6.668, 24.468], [5.002, 6.668, 24.49], [6.179, 10.427, 20.344], [5.197, 8.386, 20.376], [9.43, 3.467, 17.253], [9.932, 5.284, 16.752], [3.975, 6.758, 20.915], [8.052, 4.973, 20.299], [8.879, 3.168, 22.993], [2.546, 9.952, 19.419], [2.515, 1.419, 22.718], [10.29, 4.915, 22.515], [5.284, 6.592, 14.19], [2.517, 8.42, 22.72], [5.041, 4.922, 22.53], [4.866, 3.288, 18.467], [10.246, 10.173, 24.467], [7.762, 1.416, 22.715], [8.372, 5.712, 18.353], [7.773, 10.361, 19.053], [7.446, 2.315, 15.302], [9.492, 1.141, 18.697], [10.001, 2.24, 14.884], [7.921, 7.432, 17.874], [4.316, 2.361, 14.172], [0.966, 5.358, 15.226], [8.883, 10.13, 20.82], [10.246, 1.616, 20.415], [1.18, 10.358, 17.767], [9.098, 6.726, 20.841], [8.281, 2.681, 12.614], [0.243, 8.932, 17.101], [1.685, 2.631, 17.152], [3.84, 3.116, 20.868], [3.04, 1.033, 14.089], [5.398, 6.018, 15.851], [0.894, 10.289, 20.525], [7.75, 9.691, 14.99], [6.364, 4.633, 16.452], [4.511, 4.274, 14.563], [10.494, 5.62, 13.755], [6.475, 3.573, 20.481], [4.187, 5.283, 13.002], [8.972, 5.433, 14.646], [0.21, 4.346, 12.678], [3.602, 1.149, 19.051], [6.905, 8.434, 19.057], [6.508, 7.223, 16.612]]}, "structure_after_r2SCAN": {"cell_angstrom": [10.5, 10.5, 30.0], "elements": "O O O O O Si Si O O O O O O O Si O O Si O O O Si Si Si Si O O Si O O O Si O Si O O O O O O O Si O O O Si O Si O O Si Si O O Si O Si O O Si Si O O O Si O Si O O Si O Si Hf Hf Hf Hf Hf O O O O Hf O O Hf O Hf Hf Hf O O O O Hf O Hf O O O O O O O O O O O O O O O Hf Hf O Hf O Hf O O O Hf O Hf O O O O Hf O Hf O Hf Hf Hf O O O O O O O O O Hf O O O Ti Ti O O Ti O O O Mo O O O Mo O Mo O O Mo O Ti O O O O O", "tags": "1110111100111110000111101000101100000110110110000100000100101100011000012121212121222121221112221112222122112112122122121111221111112122122122111111111111111111111111111111", "positions_angstrom": [[4.366, 6.264, 16.534], [2.328, 8.213, 10.893], [2.477, 4.675, 10.116], [6.349, 4.383, 5.944], [6.806, 8.997, 9.391], [2.018, 7.767, 12.422], [2.925, 3.301, 10.857], [5.285, 5.627, 11.517], [3.03, 7.819, 6.297], [0.044, 4.913, 8.675], [0.033, 0.392, 10.003], [2.729, 6.355, 12.771], [7.008, 10.179, 11.617], [7.762, 4.931, 11.282], [2.904, 10.361, 13.03], [4.617, 9.996, 6.465], [5.6, 1.878, 5.951], [1.66, 4.864, 8.731], [2.139, 3.711, 7.699], [0.45, 7.371, 12.681], [7.282, 7.536, 11.55], [7.947, 3.331, 11.057], [2.502, 9.121, 9.555], [7.954, 4.515, 6.209], [6.721, 6.118, 10.959], [3.749, 8.804, 8.646], [10.024, 2.492, 7.63], [2.183, 3.877, 6.078], [6.644, 2.742, 10.243], [4.959, 3.397, 8.024], [1.577, 0.275, 12.199], [8.89, 2.029, 13.894], [3.728, 3.622, 5.648], [8.817, 10.15, 6.345], [9.662, 0.844, 5.613], [1.021, 2.878, 5.483], [1.15, 9.013, 8.643], [5.631, 1.712, 12.949], [6.491, 6.365, 9.382], [2.187, 6.271, 8.136], [9.874, 7.434, 16.27], [5.815, 0.12, 12.647], [5.723, 0.973, 8.423], [9.206, 8.814, 10.247], [2.626, 0.186, 9.9], [6.803, 7.678, 8.496], [1.872, 5.429, 5.669], [10.202, 9.527, 9.127], [5.679, 7.827, 7.327], [4.334, 10.107, 12.226], [5.149, 3.364, 6.396], [10.038, 2.383, 6.002], [9.385, 9.998, 7.846], [8.171, 4.303, 7.824], [5.798, 0.552, 6.841], [4.11, 2.44, 10.181], [9.48, 3.697, 8.572], [8.848, 3.365, 5.462], [1.565, 2.44, 10.765], [4.233, 8.568, 7.132], [7.649, 8.929, 10.774], [9.17, 3.114, 10.027], [7.244, 10.468, 6.462], [8.555, 5.945, 5.692], [9.135, 7.288, 6.411], [3.432, 3.618, 12.381], [5.409, 2.38, 9.225], [8.223, 7.359, 7.77], [0.26, 7.228, 6.589], [1.817, 6.752, 6.625], [8.934, 8.699, 5.61], [1.389, 0.858, 10.707], [1.48, 1.552, 23.597], [6.576, 2.769, 16.571], [4.075, 3.302, 22.512], [2.974, 6.846, 18.026], [9.323, 6.802, 22.489], [4.195, 10.026, 20.444], [2.958, 5.051, 22.217], [9.553, 3.254, 20.311], [8.203, 5.053, 22.204], [5.264, 5.0, 19.887], [5.446, 3.306, 23.986], [7.888, 10.296, 24.022], [6.74, 1.55, 23.608], [8.456, 8.243, 14.109], [4.076, 6.804, 22.51], [3.223, 3.133, 18.276], [9.321, 10.302, 22.488], [2.632, 3.3, 24.034], [8.043, 9.847, 16.439], [3.481, 5.094, 18.794], [6.844, 6.222, 19.679], [6.74, 5.052, 23.606], [10.69, 3.302, 23.964], [1.484, 5.049, 23.599], [8.872, 0.405, 13.478], [5.039, 2.026, 15.671], [7.133, 1.608, 18.088], [5.485, 1.558, 22.027], [5.485, 8.552, 22.026], [7.889, 6.802, 24.02], [2.63, 6.802, 24.026], [9.805, 8.926, 18.112], [8.204, 8.551, 22.202], [10.732, 1.555, 22.008], [6.28, 9.944, 14.089], [1.805, 8.22, 18.955], [10.733, 8.556, 22.009], [10.518, 9.817, 15.226], [1.309, 5.837, 17.645], [6.742, 8.549, 23.604], [10.668, 8.672, 19.994], [7.888, 3.303, 24.022], [1.484, 8.553, 23.597], [4.291, 8.631, 18.283], [4.073, 10.305, 22.509], [5.444, 10.305, 23.981], [2.521, 8.858, 13.512], [2.629, 10.302, 24.03], [10.938, 1.961, 16.492], [1.601, 2.531, 19.32], [5.805, 1.891, 19.783], [2.074, 7.993, 16.24], [10.691, 6.803, 23.964], [5.444, 6.804, 23.986], [6.639, 10.504, 19.942], [5.608, 8.562, 19.87], [9.918, 3.543, 16.941], [10.401, 5.362, 16.444], [4.38, 6.903, 20.334], [8.497, 5.066, 19.853], [9.321, 3.303, 22.489], [2.973, 10.149, 18.893], [2.957, 1.554, 22.214], [10.732, 5.05, 22.011], [5.431, 6.666, 13.904], [2.959, 8.556, 22.216], [5.483, 5.057, 22.026], [5.348, 3.573, 18.069], [10.688, 10.308, 23.963], [8.204, 1.551, 22.211], [8.79, 5.784, 17.9], [8.206, 10.465, 18.604], [7.809, 2.069, 15.102], [9.896, 1.217, 18.228], [10.343, 2.24, 14.562], [8.362, 7.518, 17.454], [4.372, 2.44, 14.079], [1.294, 5.273, 14.863], [9.342, 10.276, 20.34], [10.683, 1.692, 19.924], [1.536, 10.481, 17.24], [9.528, 6.856, 20.342], [8.379, 2.724, 12.507], [0.664, 8.968, 16.578], [2.182, 2.816, 16.621], [4.27, 3.201, 20.401], [3.141, 1.054, 14.082], [5.786, 6.072, 15.525], [1.324, 10.454, 20.026], [8.042, 9.767, 14.639], [6.841, 4.661, 15.866], [4.644, 4.357, 14.434], [10.74, 5.644, 13.454], [6.927, 3.635, 20.084], [4.207, 5.319, 12.912], [9.272, 5.456, 14.402], [0.307, 4.451, 12.265], [4.12, 1.304, 18.526], [7.348, 8.537, 18.625], [6.926, 7.276, 16.229]]}, "run_times": ["melt and quench of 2 cells with the learned potential PET-MAD, 64 runs (172 atoms): 2,129 to 6,232 s each on 4 vCPUs (AMD EPYC, Intel Xeon).", "r²SCAN relaxation, 128 runs (172 atoms): 163 to 1,168 s each on 16 vCPUs (AMD EPYC, Intel Xeon).", "HSE06 single point, 4 runs (172 atoms): 788 to 1,011 s each on 16 vCPUs (AMD EPYC)."]}